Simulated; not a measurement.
{"formula": "Ba2V4Te3O18", "space_group": "C2/c", "property": "refractive index and optical absorption", "method": {"name": "r²SCAN by independent particles, moved to HSE06's gap, without excitons, local fields, phonons or spin–orbit coupling", "program": "dft", "known_error": "In our tests on 54 crystals with direct gaps over 1.2 eV, it missed the refractive index measured below the gap by 3% on average, while Abbe numbers were about a quarter too high, and absorption near the edge was often only half the measured."}, "notes": ["If p, d or f levels of Te form a band edge, spin–orbit coupling mixes them, which can brighten a weak or forbidden transition, though not one that parity forbids.", "The onsets share the error of HSE06's gap. In our tests on 35 oxides of early transition metals to which it gave over 4 eV, HSE06's gap was always wider than the measured one, mostly an edge of absorption, by 1.0 eV on average.", "Coordinates of k are in the reciprocal axes of the conventional cell.", "The remaining notes are on the crystal's structure and ground state.", "In our tests on thirteen oxides of pentavalent V, the gap in r²SCAN was from 13% narrower than the measured one to 30% wider, and more often wider."], "structure": {"cell": {"a": 19.897, "b": 5.672, "c": 14.824, "beta": 99.09}, "sites": [["Ba", "8f", 0.1648, 0.0761, 0.2937], ["V", "8f", 0.0169, 0.1014, 0.101], ["V", "8f", 0.2264, 0.0269, 0.0881], ["Te", "4e", 0, 0.635, 0.25], ["Te", "8f", 0.1102, 0.3965, 0.9681], ["O", "8f", 0.0264, 0.1814, 0.9822], ["O", "8f", 0.0442, 0.1438, 0.6848], ["O", "8f", 0.054, 0.2205, 0.3764], ["O", "8f", 0.0793, 0.278, 0.1483], ["O", "8f", 0.0909, 0.3157, 0.843], ["O", "8f", 0.167, 0.1209, 0.9872], ["O", "8f", 0.1962, 0.1863, 0.6443], ["O", "8f", 0.1942, 0.4258, 0.4359], ["O", "8f", 0.2371, 0.252, 0.1593]], "relaxed_in": "r²SCAN", "starting_structure": "a measured one from the Crystallography Open Database"}, "values": {"refractive_index_at_long_wavelengths": 2.05, "electronic_permittivity": 4.22, "refractive_index_at_589_nm": 2.12, "refractive_index_at_589_nm_by_polarisation": {"nearly perpendicular to the ab plane": 2.07, "along b": 2.09, "at 8° from a": 2.19}, "birefringence_at_long_wavelengths": 0.102, "birefringence_at_589_nm": 0.118, "abbe_number": 22, "onset_of_direct_absorption_at_1_per_μm_eV": 4.25, "onset_above_band_gap_eV": 0.05, "onset_of_direct_absorption_at_10_per_μm_eV": 4.33, "direct_absorption_at_589_nm_per_μm": 0, "efficiency_of_an_ideal_solar_cell_0.5_μm_thick_by_direct_absorption_percent": 0.0}, "ground_state": {"method": "r²SCAN", "program": "dft", "energy_above_hull_meV_per_atom": 0, "magnetic_order": "none"}, "notes_on_the_results": {"notes": ["Every transition is moved up by 1.01 eV, which makes the least direct gap 4.25 eV, as in HSE06. The band gap in HSE06 is 4.20 eV, and without phonons nothing is absorbed between the two.", "The transition across r²SCAN's least direct gap, at the zone-boundary point k = (0.5, 0.5, 0), is forbidden or nearly so: its Kane energy 2|p|²/m is under 0.01 eV. The first transition at that point whose mean Kane energy is 1 eV or more lies 0.92 eV higher. But absorption is strong just above that gap, so the transition across the least direct gap doesn't describe the edge.", "The polarisations' onsets lie close together: their spread, from where one reaches 1 per μm to where all do, is 0.04 eV.", "Up to 11 eV, the mean ε₂, smoothed, has a peak of 5.4 at 8.0 eV."]}, "run_times": {"this_property": ["HSE06 single point with band energies (54 atoms, 10 k-points, bands at 5 k-points): 52 s on 32 vCPUs (AMD EPYC).", "r²SCAN single point with independent-particle optics, 2 runs (54 atoms, 24 k-points): 39 s (1 k-point for the optics, 147 empty bands) and 12 min (231 empty bands) on 16 vCPUs (AMD EPYC).", "Together these used 3.9 vCPU-hours."]}}